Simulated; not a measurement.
{"formula": "GeSi3", "space_group": "P-4m2", "property": "a dopant's or impurity's charge states, levels and formation energy", "of": {"defect": "Pb on Ge's site"}, "series": ["Guests on Ge's site in GeSi3 (P-4m2)", "Pb on Ge's site in different crystals"], "results": {"r²SCAN": {"method": {"name": "r²SCAN supercell at one k-point, searched from several starting structures in PBEsol, corrected for its size, and set against HSE06's band edges, with the energies of the states that are stable or nearly so from a larger supercell of 96 atoms at four k-points", "program": "VASP 6.6.1 for the supercells and the alignment of the band edges, and our DFT code for the host's permittivities, gap in HSE06 and competing phases, with our own scripts for the search, the relaxations and the size correction", "known_error": "As it's run here, against 16 measured levels of s and p elements on a site (12 in Si or Ge), this method was 0.09 eV off on average, or 7% of the gap (34% at worst), where guessing mid-gap is 31% off. That passed our mark. It gave no value for 2 more. For impurities of all sorts it missed our pass mark in Ge, since it lacked over a fifth of the levels and it often mistook the change from one guest to another: 29 levels were 24% of the gap off on average, and mostly too high. The tests of the method as it's run here weren't blind: the calculation, and our rules for which values count, were refined after results on those cases had been seen, though nothing was fitted to them. Formation energies were checked only for 8 interstitial 3d metals in Si, and were 0.43 eV (16%) from measured ones on average, and mostly too low.", "formation_energies": "They are VASP's, all raised by 0.03 eV, which is our DFT code's difference from it on single points at a charge of 0, each with its own elements. That is because VASP's PAW files here are lighter."}, "values": {"host_band_gap_in_HSE06_eV": 0.92, "stable_charges": [0], "transition_levels": [], "formation_energy_with_fermi_level_at_valence_band_top_eV": {"0": 1.3}, "formation_energy_with_fermi_level_in_mid_gap_eV": 1.3, "growth_for_these_energies": {"favours_the_defect": "most", "chemical_potentials_from_elements_at_0_K_eV": {"Pb": 0.0, "Ge": 0.0}, "in_equilibrium_with": ["the phases into which the crystal would decompose, in its place", "elemental Ge", "elemental Pb"]}}, "bader_charges": {"method": "Bader's partition of r²SCAN's density in our DFT code, on VASP's structures and spins, in units of e. They are usually much smaller than formal charges.", "doubt": "For this defect, or for many in silicon, our DFT code warned of the partition, or left some electrons in basins without a nucleus. So all these charges may be far off.", "by_the_cell's_charge": {"0": {"guest": -0.14, "atom_that_it_replaces": -0.37, "nearest_neighbours": [{"element": "Si", "count": 4, "mean_charge": 0.07, "in_the_perfect_crystal": 0.16}]}}}, "second_code": {"method": "Our DFT code repeated the stable states in r²SCAN as single points on VASP's structures and spins, with its own PAW files and its own energies of the elements. It then searched each for a lower electronic state, with the spin free and the atoms held. The structures, the band edges, any change in a larger supercell and any hydrogen-like estimate are taken from the first calculation, so those aren't checked.", "formation_energy_from_the_elements_in_mid_gap": {"VASP_eV": 1.27, "dft_eV": 1.3, "difference_as_percent": 2.2}, "search_by_charge": {"0": "It found no state more than 0.05 eV lower."}}}, "HSE06": {"method": {"name": "HSE06 supercell at one k-point, with the atoms relaxed from where r²SCAN left them after a search in PBEsol, and corrected for its size, with r²SCAN's changes of energy in a larger supercell of 96 atoms at four k-points", "program": "Our DFT code, after the semilocal runs in VASP 6.6.1, with our own scripts for the search, the relaxations and the size correction", "known_error": "As it's run here, against 18 measured levels of s and p elements on a site (13 in Si or Ge), this method was 0.08 eV off on average, or 9% of the gap (36% at worst), and mostly too high, where guessing mid-gap is 32% off. That passed our mark. For impurities of all sorts it missed our pass mark in Ge, since it lacked over a fifth of the levels and it often mistook the change from one guest to another: 30 levels were 24% of the gap off on average, and mostly too high. The tests of the method as it's run here weren't blind: the calculation, and our rules for which values count, were refined after results on those cases had been seen, though nothing was fitted to them."}, "values": {"host_band_gap_eV": 0.91, "stable_charges": [0], "transition_levels": []}}, "DD-RSH-CAM": {"method": {"name": "DD-RSH-CAM supercell at one k-point, with the atoms relaxed from where r²SCAN left them after a search in PBEsol, and corrected for its size, with r²SCAN's changes of energy in a larger supercell of 96 atoms at four k-points", "program": "Our DFT code, after the semilocal runs in VASP 6.6.1, with our own scripts for the search, the relaxations and the size correction", "known_error": "As it's run here, against 16 measured levels of s and p elements on a site (13 in Si or Ge), this method was 0.10 eV off on average, or 10% of the gap (42% at worst), and mostly too high, where guessing mid-gap is 31% off. That passed our mark. It gave no value for 2 more. For impurities of all sorts it missed our pass mark in Ge, since it lacked over a fifth of the levels and it often mistook the change from one guest to another: 30 levels were 23% of the gap off on average, and mostly too high. The tests of the method as it's run here weren't blind: the calculation, and our rules for which values count, were refined after results on those cases had been seen, though nothing was fitted to them."}, "values": {"host_band_gap_eV": 0.86, "stable_charges": [0], "transition_levels": []}}}, "agreement": "The functionals r²SCAN, HSE06 and DD-RSH-CAM agree that this defect stays neutral, with no donor or acceptor level. These results aren't independent: the hybrids start from r²SCAN's structures and spins, or from each other's, and try no other charge, and r²SCAN takes HSE06's band edges.", "formation_energy_from_the_elements_in_mid_gap": {"about": "The guest comes from its element at 0 K, and any atom that it replaces returns to its own, so no compound limits their chemical potentials. The Fermi level is in the middle of HSE06's gap, and each method has its own lowest charge there. The elements have r²SCAN's structures and magnetic orders in each method, but for weak moments and moves worth under 0.05 eV, and any change that r²SCAN found in a larger supercell is added in each. Unless it's noted otherwise, the r²SCAN and rev-vdW-DF2 values are VASP's, shifted by our DFT code's difference from it on single points in r²SCAN. The HSE06 value comes from the same code and supercells as its levels, with no dispersion forces. The rev-vdW-DF2 value comes from single points in VASP on r²SCAN's structures and spins, at each charge within 0.5 eV of the lowest in r²SCAN. HSE06's and rev-vdW-DF2's formation energies haven't been checked against measurements.", "r²SCAN": {"program": "VASP, shifted towards our DFT code", "charge": 0, "energy_eV": 1.3}, "HSE06": {"program": "our DFT code", "charge": 0, "energy_eV": 1.32, "by_charge_with_fermi_level_at_valence_band_top_eV": {"0": 1.32}}, "rev-vdW-DF2": {"program": "VASP, shifted towards our DFT code", "charge": 0, "energy_eV": 1.51}, "agreement": {"on_the_sign": "they agree", "spread_eV": 0.21, "spread_as_percent_of_the_mean_size": 15}}, "explaining_quantities": {"about": "These are for the first supercell, and the charges that came out stable, except those whose energy is only an estimate. Each functional relaxes from the last one's structure, and stops once it's predicted to gain under 8 meV more (16 in r²SCAN, after its first step), so distances may be a few hundredths of an Å off its own minimum, or still the last one's. One k-point can split bonds that should be equal, by as much as 6% for a soft centre in a narrow gap, and so a splitting of that size doesn't show a real distortion. A guest's move off its site may be false too. Orbitals are Kohn–Sham ones at the supercell's one k-point, which misses the band edges, and count from that functional's own valence-band top with no correction for the cell's charge, so they aren't transition levels. The nearest atoms needn't all be bonded.", "host_band_edges_on_r²SCAN's_structure_with_the_mean_potentials_aligned": {"r²SCAN": {"valence_band_top_eV": 0.0, "conduction_band_bottom_eV": 0.57}, "HSE06": {"valence_band_top_eV": -0.23, "conduction_band_bottom_eV": 0.69}}, "host_static_permittivity_in_r²SCAN_principal_values": [12.4, 12.4, 12.4], "r²SCAN": {"moments_and_shares": "within VASP's atomic spheres", "nearest_atoms_of_the_replaced_atom_Å": {"Si": [2.39, 2.39, 2.4, 2.4]}, "by_charge": {"0": {"nearest_atoms_Å": {"Si": [2.56, 2.56, 2.57, 2.57]}, "guest_off_its_site_Å": 0.01, "largest_move_of_a_host_atom_Å": 0.17, "the_cell's_moment_μB": 0, "highest_filled_orbital": {"eV": -0.15, "percent_on_the_guest": 6}, "lowest_empty_orbital": {"eV": 1.09, "percent_on_the_guest": 6}}}}, "HSE06": {"moments_and_shares": "Hirshfeld's and Voronoi's, in our DFT code", "nearest_atoms_of_the_replaced_atom_Å": {"Si": [2.39, 2.39, 2.4, 2.4]}, "by_charge": {"0": {"no_atom_moved_in_this_functional": true, "nearest_atoms_Å": {"Si": [2.56, 2.56, 2.57, 2.57]}, "guest_off_its_site_Å": 0.01, "largest_move_of_a_host_atom_Å": 0.17, "the_cell's_moment_μB": 0, "highest_filled_orbital": {"eV": -0.19, "percent_on_the_guest": 4}, "lowest_empty_orbital": {"eV": 1.46, "percent_on_the_guest": 2}}}}, "DD-RSH-CAM": {"moments_and_shares": "Hirshfeld's and Voronoi's, in our DFT code", "nearest_atoms_of_the_replaced_atom_Å": {"Si": [2.39, 2.39, 2.4, 2.4]}, "by_charge": {"0": {"nearest_atoms_Å": {"Si": [2.58, 2.58, 2.59, 2.59]}, "guest_off_its_site_Å": 0.0, "largest_move_of_a_host_atom_Å": 0.19, "the_cell's_moment_μB": 0, "highest_filled_orbital": {"eV": -0.17, "percent_on_the_guest": 5}, "lowest_empty_orbital": {"eV": 1.38, "percent_on_the_guest": 2}}}}}, "structure": {"host": {"relaxed_in": "r²SCAN", "relaxed_by": "our DFT code", "cell": {"a": 3.886, "c": 5.493}, "sites": [["Ge", "1a", 0, 0, 0], ["Si", "1c", 0.5, 0.5, 0.5], ["Si", "2g", 0, 0.5, 0.2549]], "starting_structure": "an ordered model of a disordered alloy, made by putting other elements into a structure from the Materials Project or the Crystallography Open Database and relaxing it with the learned potential PET-OMat"}, "defect_in_r²SCAN": {"supercell_vectors_Å": [[-3.886, -7.771, -5.493], [3.886, -7.771, 5.493], [-7.771, 3.886, 5.493]], "the_16_nearest_atoms_from_the_guest_by_charge_Å": {"0": [["Si", 0.01, -2.07, 1.51], ["Si", 0.01, 2.07, 1.51], ["Si", -2.07, -0.01, -1.52], ["Si", 2.08, 0.01, -1.5], ["Ge", 0.01, -3.9, 0.01], ["Ge", -0.01, 3.9, 0.01], ["Ge", 3.92, 0.01, 0.02], ["Ge", -3.92, -0.01, -0.01], ["Si", 1.97, -1.96, -2.77], ["Si", -1.96, -1.96, 2.78], ["Si", 1.96, 1.96, -2.78], ["Si", -1.95, 1.97, 2.78], ["Si", -1.97, 1.96, -2.78], ["Si", 1.96, -1.96, 2.79], ["Si", -1.97, -1.96, -2.78], ["Si", 1.97, 1.98, 2.79]]}}}, "notes": {"on all the methods": ["Charges from +2 to −2 were calculated, in a supercell of 48 atoms whose images lie 10.3 Å apart. There, at one mean-value k-point, away from Γ, VASP relaxed 17 defect structures with PBEsol, and then, with r²SCAN, the best at each charge that the defect held. A relaxation stops, often at its first step in the second functional, once it is predicted to gain under 4 meV more in the first or 8 meV in the second (16 after its first step), and that gain is counted. One that runs out of steps may have up to 50 meV left. The size correction (after Kumagai and Oba) uses a static permittivity of 12.4. Of the structures in PBEsol, 4 began from random distortions, at a charge of 0. Where PBEsol left other forms near the best there, the lowest few were relaxed in r²SCAN too. That stage found no clearly lower state that is counted.", "Spin–orbit coupling is left out, and could move a level in the 6p shell of Pb by half an eV or more, though hardly one in its 6s shell.", "An electron that might trap itself beside it wasn't sought.", "Only the nearest neighbours are listed, so longer bonds may be left out.", "Every value leaves out spin–orbit coupling, which in r²SCAN narrows the host's gap by 0.04 eV (7%).", "The host was relaxed with its symmetry kept. On a coarser k-mesh that both codes took, VASP's gap with the supercell's PAW files differs from our DFT code's in HSE06 by +0.010 eV (+1.1%), and in DD-RSH-CAM by +0.031 eV (+3.5%).", "DD-RSH-CAM's share of exact exchange comes from the electronic permittivity in r²SCAN, and wasn't made self-consistent. Fitted to the screening in the random-phase approximation on r²SCAN's bands, its inverse range is 1.23 Å⁻¹.", "The search can still miss a lower structure. In 91 settled defects of a random sample, twelve further random starting structures at each charge that they held lowered the least energy at some Fermi level by over 0.1 eV in 11, in r²SCAN's first supercell. The median of those falls was 0.4 eV (17% of the gap), and the largest 1.9 eV. Counting unstable charges too, 27 of 424 states fell by over 0.1 eV. This record's values include no such further random structures.", "To scale any error here, 0.1 eV is 11% of this crystal's gap in HSE06. The tests and other runs of ours that the methods' notes cite mostly used earlier builds of the programs."], "on r²SCAN": ["Aligned by the mean electrostatic potential, HSE06's valence-band top lies 0.23 eV below r²SCAN's, and its conduction-band bottom 0.12 eV above r²SCAN's, whose gap is 0.57 eV with the supercell's settings. Unless it is said below, a deep level stays put while those edges move, so its depth changes by that edge's shift.", "With r²SCAN, VASP also relaxed the states that are stable or nearly so in a larger supercell, of 96 atoms whose images lie 13.5 Å apart, and corrected them likewise. That changed their energies by −0.02 eV at 0. In that cell they and the perfect crystal were last relaxed with four k-points in place of one, which by itself changed their energies by up to 0.01 eV. The results include those changes, while the structures are the first cell's. Any other charge takes the change of the nearest one that was repeated. Counting from the valence-band top, the first cell alone gave no level in the gap.", "The defect is neutral at every Fermi level, with no level in the gap.", "At a charge of 0, it has 4 Si at 2.57 Å, where Ge had 4 Si at 2.39 Å.", "These energies put the crystal 8 meV per atom above its competing phases of other formulas, which is within the functional's error, so it is taken as level with them, which narrows the chemical potentials' range or fixes them.", "The chemical potentials rest on energies at 0 K in r²SCAN, by our DFT code, of the elements, the host and any competing phases, each relaxed within its symmetry and searched for lower magnetic states in small cells. Those phases were picked from lists of known and predicted crystals by earlier calculations and learned potentials' estimates, so one may have been missed. Unmeasured cells that seem to be only the host with a little of the guest weren't counted."], "on HSE06": ["Our DFT code then relaxed the perfect cell and one of the defect's structures in HSE06, on the same lattice. The perfect cell's atoms hardly moved. The valence-band top and the gap of 0.91 eV are HSE06's by our DFT code for the crystal's own cell, whose atoms were relaxed likewise, but on a k-mesh and with its symmetry kept. That narrowed the gap by 0.01 eV.", "At each structure's end our DFT code searched for a lower electronic state, with the net spin free. The atoms were held in that search, so it can miss a state that is lower only once they have moved. For the states that count it found none more than 0.03 eV lower.", "With r²SCAN, VASP also relaxed the states that are stable or nearly so in a larger supercell, of 96 atoms whose images lie 13.5 Å apart, and corrected them likewise. That changed their energies by −0.02 eV at 0. In that cell they and the perfect crystal were last relaxed with four k-points in place of one, which by itself changed their energies by up to 0.01 eV. HSE06 wasn't run in that cell, and its energies at those charges are given the same changes. Any other charge takes the change of the nearest one that was repeated.", "The defect is neutral at every Fermi level, with no level found in the gap. No positive state was found to be stable in the gap. No negative state was found to be stable in the gap.", "Counting from the valence-band top, the study from r²SCAN's energies, in HSE06's gap of 0.92 eV on r²SCAN's structure, has no level in the gap.", "At a charge of 0, it has 4 Si at 2.57 Å, where Ge had 4 Si at 2.39 Å.", "The defect's own relaxation in HSE06 gained 0.00 eV at 0."], "on DD-RSH-CAM": ["Our DFT code then relaxed the perfect cell and one of the defect's structures in DD-RSH-CAM, on the same lattice. The perfect cell's atoms hardly moved. The valence-band top and the gap of 0.86 eV are DD-RSH-CAM's by our DFT code for the crystal's own cell, whose atoms were relaxed likewise, but on a k-mesh and with its symmetry kept. That narrowed the gap by 0.03 eV. DD-RSH-CAM's share of exact exchange falls from 100% at short range to 8% at long range, which is the inverse of the crystal's electronic permittivity, and is half way between at 0.4 Å.", "At each structure's end our DFT code searched for a lower electronic state, with the net spin free. The atoms were held in that search, so it can miss a state that is lower only once they have moved. For the states that count it found none more than 0.03 eV lower.", "With r²SCAN, VASP also relaxed the states that are stable or nearly so in a larger supercell, of 96 atoms whose images lie 13.5 Å apart, and corrected them likewise. That changed their energies by −0.02 eV at 0. In that cell they and the perfect crystal were last relaxed with four k-points in place of one, which by itself changed their energies by up to 0.01 eV. DD-RSH-CAM wasn't run in that cell, and its energies at those charges are given the same changes. Any other charge takes the change of the nearest one that was repeated.", "The defect is neutral at every Fermi level, with no level found in the gap. No positive state was found to be stable in the gap. No negative state was found to be stable in the gap.", "Counting from the valence-band top, the study from r²SCAN's energies, in HSE06's gap of 0.9 eV, has no level in the gap.", "At a charge of 0, it has 4 Si at 2.58 Å, where Ge had 4 Si at 2.39 Å.", "The defect's own relaxation in DD-RSH-CAM gained 0.01 eV at 0."]}, "run_times": ["HSE06 single point, with a search for lower states, in our DFT code (48 atoms): 65 s on 8 vCPUs (AMD EPYC).", "HSE06 relaxation, with a search for lower states, in our DFT code, 2 runs (48 atoms): 29 to 86 s each on 8 vCPUs (AMD EPYC).", "HSE06 band edges of the host in our DFT code (4 atoms): 4 s on 16 vCPUs (AMD EPYC).", "HSE06 relaxation of the host's own cell in our DFT code (4 atoms): 11 s on 8 vCPUs (Intel Xeon).", "HSE06 band edges of the host in our DFT code (4 atoms): 14 s on 8 vCPUs (Intel Xeon).", "DD-RSH-CAM single point, with a search for lower states, in our DFT code (48 atoms): 68 s on 8 vCPUs (AMD EPYC).", "DD-RSH-CAM relaxation, with a search for lower states, in our DFT code, 2 runs (48 atoms): 33 to 130 s each on 8 vCPUs (AMD EPYC).", "DD-RSH-CAM band edges of the host in our DFT code (4 atoms): 4 s on 16 vCPUs (AMD EPYC).", "DD-RSH-CAM relaxation of the host's own cell in our DFT code (4 atoms): 11 s on 8 vCPUs (AMD EPYC).", "DD-RSH-CAM band edges of the host in our DFT code (4 atoms): 12 s on 8 vCPUs (Intel Xeon).", "HSE06 single point of a reference in our DFT code, 2 runs (1 to 2 atoms): 15 to 16 s each on 8 vCPUs (AMD EPYC).", "r²SCAN single point, with a search for lower states, in our DFT code, 2 runs (48 atoms): 21 to 25 s each on 8 vCPUs (AMD EPYC).", "r²SCAN single point of a reference in our DFT code, 2 runs (1 to 2 atoms): 4 to 6 s each on 8 vCPUs (AMD EPYC)."]}